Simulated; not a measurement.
{"formula": "CuIr5S8", "space_group": "F-43m", "property": "orbital make-up of the electronic states", "method": {"name": "r²SCAN, with Löwdin's projections of the states", "program": "our DFT code", "known_error": "In our tests on 61 crystals, our DFT code and VASP agreed within 0.05 eV on a centre and 1 point on a share nine times in ten, but another choice of orbitals often changes a share by 10 to 60% of itself, and typically moves a centre by 0.1 eV, or by 0.3 for an early metal's d and 0.7 for a metal's p."}, "notes": ["Our DFT code projects the states on free atoms' orbitals, made orthogonal by Löwdin's method, and our own script averages over energy, so counts and shares are approximate.", "A shell's centre is the mean energy of the middle 80% of its filled states, over all its element's atoms, and its marks are the means around their 10% and 90% points. Its count includes its share of the bonds, so a formally empty shell has one too.", "Energies are from the Fermi level, and states are counted down to −12 eV, or −17 for S 3p. A shell may have gaps between its marks, so its centre is a mean and needn't be a level. Weight in a distant band can pull a mark far out, and the centre too.", "Densities of states are of both spins, and are converged to about 5%, except beside narrow peaks and in dips. Those at the Fermi level are averaged over about 0.1 eV, so beside a steep edge they take in its tail.", "The rest of the states lies in shells that aren't named, such as most elements' outer s, or in no orbital, as between the atoms. Most metals' empty p shells aren't projected on, so their neighbours' counts and shares take in part of that weight.", "These states are calculated without spin–orbit coupling, which would split Ir 5d.", "The remaining notes are on the crystal's structure and ground state.", "The magnetic orders were compared without spin–orbit coupling, which is strong on Ir, and can change which is lowest.", "r²SCAN can give a metal moments that are too large, or that the real one lacks, and can choose the wrong order."], "caution": "The crystal's structure or ground state is in some doubt; see the notes after the results.", "structure": {"cell": {"a": 9.861}, "sites": [["Cu", "4a", 0, 0, 0], ["Ir", "4c", 0.25, 0.25, 0.25], ["Ir", "16e", 0.6262, 0.6262, 0.6262], ["S", "16e", 0.3852, 0.3852, 0.3852], ["S", "16e", 0.8653, 0.8653, 0.8653]], "relaxed_in": "r²SCAN", "starting_structure": "a calculated one from the Alexandria database"}, "values": {"filled_shells": {"Cu 3d": {"electrons_per_atom": 9.7, "centre_eV": -2.55, "lower_mark_eV": -4.3, "upper_mark_eV": -1.4}, "Ir 5d": {"electrons_per_atom": 7.6, "centre_eV": -3.21, "lower_mark_eV": -6.5, "upper_mark_eV": -1.0}, "S 3p": {"electrons_per_atom": 4.4, "centre_eV": -4.97, "lower_mark_eV": -7.3, "upper_mark_eV": -1.4}}, "states_at_the_fermi_level_per_eV_per_atom": 0.4, "mean_states_per_eV_per_atom_in_ranges_from_the_fermi_level": {"−1.5 to 0 eV": 0.61, "−0.3 to 0 eV": 0.33, "0 to 0.3 eV": 0.53, "0 to 1.5 eV": 0.2}, "shares_at_the_fermi_level_percent": {"S 3p": 45, "Ir 5d": 43, "Cu 3d": 4, "the rest": 7}, "states_at_the_fermi_level_per_eV_per_atom_of_its_element": {"Cu 3d": 0.24, "Ir 5d": 0.49, "S 3p": 0.32}}, "ground_state": {"method": "r²SCAN", "program": "our DFT code", "energy_above_hull_meV_per_atom": 77, "magnetic_order": "ferromagnetic"}, "notes_on_the_results": {"notes": ["Within 1.5 eV of the Fermi level the density of states, per eV and atom and averaged over about 0.1 eV, is highest (0.94) at the lower end of that range. Unaveraged, it is under 0.002, as in a gap or a very light band, from about +0.58 to +1.08 eV.", "The remaining notes are on the crystal's structure and ground state.", "The Ir ions lie on a symmetry axis and, by a rough count from the net moment, may have their d level partly filled. Uniform strains that split it led to no clearly lower state, but no run started from a Jahn–Teller distortion that alternates from ion to ion. So r²SCAN could have missed a gap that needs such a distortion, or an order of the orbitals or charges."]}, "run_times": {"this_property": ["Our DFT code, r²SCAN single point with density of states (14 atoms, 6×6×6 k-mesh, 12×12×12 k-mesh for the density of states, spin-polarised): 1.9 min on 16 vCPUs (Intel Xeon)."]}}